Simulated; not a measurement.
{"formula": "Ti4Pt2Zn5", "space_group": "P2/m", "property": "magnetic ordering temperature, exchange couplings and magnons", "method": {"name": "r²SCAN linear response, with a classical Monte Carlo", "program": "The DFT code and UppASD 6.0.2"}, "notes": ["The spins are turned slightly, with all the electrons free to relax, and the energy is mapped on E = −Σ J e·e over pairs of unit vectors, so a positive J favours parallel spins.", "The Curie–Weiss temperature is much rougher than an ordering temperature, and can have the wrong sign where couplings compete.", "A coupling's neighbours are the number of such pairs that an atom of its first site has, on average.", "An element's sites are numbered as they come in the structure.", "The values leave out spin–orbit coupling.", "The remaining notes are on the crystal's structure and ground state.", "r²SCAN can give a metal moments that are too large, or that the real one lacks, and can choose the wrong order."], "caution": "Some of these results are doubtful; see the notes after them.", "values": {"curie_temperature_K": 142, "mean_field_temperature_K": 333, "curie_weiss_temperature_K": 276, "model_keeps_the_order": true, "magnon_bandwidth_meV": 463, "mean_spins_with_what_they_induce_μB": {"Ti1": 0.91, "Ti2": 0.96}, "chief_couplings": [{"pair": "Ti1–Ti1", "distance_Å": 2.79, "neighbours": 2, "spins": "parallel", "J_meV": 34.9}, {"pair": "Ti1–Ti1", "distance_Å": 3.1, "neighbours": 1, "spins": "parallel", "J_meV": 26.4}, {"pair": "Ti1–Ti1", "distance_Å": 3.87, "neighbours": 1, "spins": "parallel", "J_meV": -3.7}, {"pair": "Ti1–Ti1", "distance_Å": 4.17, "neighbours": 2, "spins": "parallel", "J_meV": -4.8}, {"pair": "Ti1–Ti1", "distance_Å": 5.58, "neighbours": 2, "spins": "parallel", "J_meV": -7.3}, {"pair": "Ti2–Ti2", "distance_Å": 2.79, "neighbours": 2, "spins": "parallel", "J_meV": 25.4}, {"pair": "Ti2–Ti2", "distance_Å": 2.85, "neighbours": 1, "spins": "parallel", "J_meV": 46.3}, {"pair": "Ti2–Ti2", "distance_Å": 3.99, "neighbours": 2, "spins": "parallel", "J_meV": -12.4}, {"pair": "Ti1–Ti2", "distance_Å": 4.97, "neighbours": 2, "spins": "opposed", "J_meV": -1.7}]}, "structure": {"cell": {"a": 6.757, "b": 2.789, "c": 9.071, "beta": 93.5}, "sites": [["Ti", "2m", 0.2243, 0, 0.5465], ["Ti", "2m", 0.3532, 0, 0.1065], ["Pt", "2n", 0.4389, 0.5, 0.3531], ["Zn", "1b", 0, 0.5, 0], ["Zn", "2n", 0.0587, 0.5, 0.2892], ["Zn", "2n", 0.2892, 0.5, 0.8368]], "relaxed_in": "r²SCAN", "starting_structure": "a calculated one from the Alexandria database"}, "ground_state": {"method": "r²SCAN", "program": "dft", "energy_above_hull_meV_per_atom": 107, "magnetic_order": "ferrimagnetic"}, "notes_on_the_results": {"notes": ["In this calculation it is a metal.", "All of one atom's couplings add up to: Ti1 +76.9, Ti2 +89.6 meV. In such a sum each counts as positive where it favours this order. The model fades them out between 12 and 24 Å, and each sum is of the faded ones, though the chief couplings are given whole. In the model, parallel spins lie 6.1 meV per spin above this order, with the structure held.", "In the model this order is stable against every small turn, so no spiral, canting or other order lies lower.", "Moments this small change their size as they turn, which the model leaves out, so the temperatures may be wrong by a factor of two or more. Couplings that oppose this order cancel 40% of those that favour it. The Monte Carlo's figure is sensitive to errors in that share. In a ferrimagnet the Curie–Weiss temperature describes only the susceptibility far above the transition, and says little about the transition itself.", "The magnons are from linear spin-wave theory without anisotropy, and the long waves' energy doesn't go as the square of their wavevector, so no stiffness is given for them. The higher magnons would be broadened by the electrons' spin flips. The model holds these small moments at a fixed size, so its magnons may be far off.", "The response is on a k-mesh of 576 points, with a smearing of 0.1 eV.", "A metal's distant couplings converge slowly. In our test on 142 metals of up to 16 atoms, by the force theorem, a k-mesh 1.5 times as fine, with the couplings faded out by 36 Å, changed the mean-field temperature by a median 1%. It changed those stiffnesses and magnon speeds that we would give as values by a median 3%, and one in ten by over 14%, and it reversed the order's stability against small turns in 9 of the metals."]}, "run_times": {"this_property": ["r²SCAN single point (11 atoms, 84 k-points, spin-polarised, light settings): 28 s on 4 vCPUs (Intel Xeon).", "r²SCAN single point with exchange couplings (11 atoms, 576 k-points, spin-polarised): 17 min on 16 vCPUs (Intel Xeon).", "UppASD, classical Heisenberg Monte Carlo temperature scan with the model's ground state and spin waves (4 spins and 2,697 couplings per cell, supercells of some thousands of spins): 4.5 min on 4 vCPUs (AMD EPYC).", "Together these used 5.0 vCPU-hours."]}}